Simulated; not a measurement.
{"formula": "SnGeS4", "space_group": "C2/m", "property": "refractive index and optical absorption", "method": {"name": "r²SCAN+rVV10 by independent particles, moved to HSE06's gap, without excitons, local fields, phonons or spin–orbit coupling", "program": "dft", "known_error": "In our tests on 54 crystals with direct gaps over 1.2 eV, it missed the refractive index measured below the gap by 3% on average, while Abbe numbers were about a quarter too high, and absorption near the edge was often only half the measured."}, "notes": ["Local fields would lower the index and the absorption most for light polarised perpendicular to its layers. In our tests on four layered semiconductors, that index less the one within the layers was 0.2 to 0.6 too high, so a large birefringence may be half the real one, and a small one many times too small or of the wrong sign.", "The onsets share the error of HSE06's gap. In our tests on 150 semiconductors to which it gave 1 to 4 eV, HSE06 missed the measured gap by 0.3 eV on average, and was up to about 1 eV too narrow in ionic ones.", "The remaining notes are on the crystal's structure and ground state.", "The gap in r²SCAN+rVV10 is typically 20 to 30% too narrow, by our tests."], "caution": "Some of these results are doubtful; see the notes after them.", "structure": {"cell": {"a": 13.378, "b": 3.539, "c": 6.142, "beta": 117.66}, "sites": [["Sn", "2a", 0, 0, 0], ["Ge", "2d", 0, 0.5, 0.5], ["S", "4i", 0.119, 0, 0.467], ["S", "4i", 0.3789, 0, 0.0609]], "relaxed_in": "r²SCAN+rVV10", "starting_structure": "a calculated one from the Alexandria database"}, "values": {"refractive_index_at_long_wavelengths": 2.74, "electronic_permittivity": 7.51, "refractive_index_at_589_nm": 3.02, "refractive_index_at_589_nm_by_polarisation": {"nearly perpendicular to the bc plane": 2.93, "along b": 3.05, "at 6° from c": 3.07}, "birefringence_at_long_wavelengths": 0.169, "birefringence_at_589_nm": 0.133, "abbe_number": null, "onset_of_direct_absorption_at_1_per_μm_eV": 2.24, "onset_above_band_gap_eV": 0.45, "onset_of_direct_absorption_at_10_per_μm_eV": 2.76, "direct_absorption_at_589_nm_per_μm": 0.54, "efficiency_of_an_ideal_solar_cell_0.5_μm_thick_by_direct_absorption_percent": 15.0}, "ground_state": {"method": "r²SCAN+rVV10", "program": "dft", "energy_above_hull_meV_per_atom": 82, "magnetic_order": "none"}, "notes_on_the_results": {"notes": ["Every transition is moved up by 0.62 eV, which makes the least direct gap 2.00 eV, as in HSE06. The band gap in HSE06 is 1.79 eV, and without phonons nothing is absorbed between the two.", "The transition across r²SCAN+rVV10's least direct gap, at Γ, is weak: its Kane energy 2|p|²/m is 0.46 eV, as a mean over polarisations. The first transition at that point whose mean Kane energy is 1 eV or more lies 1.22 eV higher.", "Some polarisation reaches 1 per μm at 2.04 eV, and at 2.42 eV all of them do, a spread of 0.39 eV. The first polarisation lies nearly perpendicular to the bc plane and the last along b, 90° apart.", "Up to 9 eV, the mean ε₂, smoothed by 0.1 eV, has peaks of 11 at 5.1 eV and 15 at 6.7 eV.", "Light of 589 nm lies above the direct gap, so the index there is the real part of a complex one, which we haven't tested and which can change fast with the wavelength. The mean index rises by 0.3344 from 656 to 486 nm, for an Abbe number of 6.0, which doesn't count, since the crystal absorbs at or near those wavelengths.", "Sunlight (AM1.5G) offers 19.9 mA/cm² above the band gap of 1.79 eV, of which a film 500 nm thick on a mirror, with no reflection at its front, absorbs 11.0 by direct transitions. With only the radiative loss of a perfect absorber with that gap, a film's efficiency would be 15.0%."]}, "run_times": {"this_property": ["HSE06 single point with band energies (6 atoms, 135 k-points, bands at 9 k-points): 12 s on 16 vCPUs (AMD EPYC).", "r²SCAN+rVV10 single point with independent-particle optics (6 atoms, 135 k-points, 51 bands, k·p interpolation between the k-points): 28 s on 4 vCPUs (AMD EPYC).", "r²SCAN+rVV10 single point with independent-particle optics (6 atoms, 135 k-points, 1 k-point for the optics, 10 empty bands): 17 s on 4 vCPUs (AMD EPYC).", "Together these used 6.2 vCPU-minutes."]}}